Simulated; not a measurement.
{"formula": "Cs2U2O5F2", "space_group": "C2/m", "property": "orbital make-up of the electronic states", "method": {"name": "r²SCAN+U (U = 1 eV on uranium), with Löwdin's projections of the states", "program": "dft", "known_error": "We haven't tested it with a U on an f shell, and without a U another choice of orbitals often changes a share by 10 to 60% of itself, and typically moves a centre by 0.1 eV, or by 0.3 for an early metal's d and 0.7 for a metal's p."}, "notes": ["The DFT code projects the states on free atoms' orbitals, made orthogonal by Löwdin's method, and our own script averages over energy, so counts and shares are approximate.", "A shell's centre is the mean energy of the middle 80% of its filled states, over all its element's atoms, and its marks are the means around their 10% and 90% points. Its count includes its share of the bonds, so a formally empty shell has one too.", "What a shell has below the lowest energy that is counted, as in the 2s bands of N, O and F, is left out, so its count can be short.", "Energies are from the valence-band top, and states are counted down to −12 eV, or −17 for Cs 5p. A shell may have gaps between its marks, so its centre is a mean and needn't be a level. Weight in a distant band can pull a mark far out, and the centre too.", "The U lowers the filled states of the shell that it acts on and raises the empty ones, so these figures depend on its size.", "In reality the 5f states of U are much changed by spin–orbit coupling and by correlation, which are left out, so their figures are only a rough guide.", "The shares of the highest filled and the lowest empty state are means over any states that are degenerate with them. Those within 0.3 eV can differ, since a flatter band nearby can outweigh that state.", "The rest of the states lies in shells that aren't named, such as most elements' outer s, or in no orbital, as between the atoms. Most metals' empty p shells aren't projected on, so their neighbours' counts and shares take in part of that weight.", "The empty d shell of Cs isn't projected on, so the other atoms' shares take in part of that weight.", "The d shell of U is wide enough to take in part of the neighbours' states, so its weight in the filled states can be too high.", "These states are calculated without spin–orbit coupling, which would split Cs 5p.", "The remaining notes are on the crystal's structure and ground state.", "The ground state's moments on uranium are the spins alone, without the orbital moments that spin–orbit coupling brings. The real moments on uranium, and their order, may be quite different, or they may vanish.", "In our tests on UO₂, CeO₂ and CeF₃, the gap in r²SCAN+U was about 1 to 3 eV too narrow (against the measured gaps in Chen and Kaltsoyannis, J. Phys. Chem. C 126, 11426, 2022; Lukens et al., Chemical Science, 2023; and Itoh et al., Journal of Luminescence, 2009).", "With spin–orbit coupling a gap in r²SCAN+U is usually too narrow, so it needn't be nearer the real one than the gap without.", "r²SCAN+U can choose the wrong magnetic order, or give one to a crystal that really has none."], "caution": "The crystal's structure or ground state is in some doubt; see the notes after the results.", "structure": {"cell": {"a": 14.408, "b": 4.343, "c": 7.826, "beta": 112.85}, "sites": [["Cs", "4i", 0.3951, 0, 0.5835], ["U", "4i", 0.1502, 0, 0.0051], ["O", "2a", 0, 0, 0], ["O", "4i", 0.2026, 0, 0.2686], ["O", "4i", 0.3118, 0, 0.0068], ["F", "4i", 0.0823, 0, 0.7034]], "relaxed_in": "r²SCAN+U (U = 1 eV on uranium)", "starting_structure": "a calculated one, made by putting other elements into a structure from the Materials Project or the Crystallography Open Database and relaxing it with the learned potential PET-OMat"}, "values": {"filled_shells": {"Cs 5p": {"electrons_per_atom": 5.9, "centre_eV": -7.57, "lower_mark_eV": -8.0, "upper_mark_eV": -6.7}, "U 6d": {"electrons_per_atom": 1.6, "centre_eV": -3.9, "lower_mark_eV": -5.3, "upper_mark_eV": -2.4}, "U 5f": {"electrons_per_atom": 2.5, "centre_eV": -1.6, "lower_mark_eV": -3.7, "upper_mark_eV": 0.0}, "O 2p": {"electrons_per_atom": 4.6, "centre_eV": -2.73, "lower_mark_eV": -4.4, "upper_mark_eV": -1.5}, "F 2p": {"electrons_per_atom": 5.5, "centre_eV": -4.66, "lower_mark_eV": -5.1, "upper_mark_eV": -3.8}}, "shares_within_0.3_eV_of_the_valence_band_top_percent": {"U 5f": 96, "O 2p": 3}, "shares_within_0.3_eV_of_the_conduction_band_bottom_percent": {"U 5f": 90, "U 6d": 4, "O 2p": 3, "the rest": 3}, "shares_of_the_highest_filled_state_percent": {"U 5f": 94, "O 2p": 4, "U 6d": 1, "F 2p": 1, "the rest": 1}, "shares_of_the_lowest_empty_state_percent": {"U 5f": 94, "U 6d": 4, "O 2p": 2}}, "ground_state": {"method": "r²SCAN+U", "program": "dft", "energy_above_hull_meV_per_atom": 37, "magnetic_order": "antiferromagnetic"}, "notes_on_the_results": {"notes": ["The highest energy at which Cs 5p holds most of the states is −7.08 eV, and the next band begins 1.70 eV above that.", "The remaining notes are on the crystal's structure and ground state.", "The electrons with a U may settle in several states, and this is the lowest that a search found in this cell."]}, "run_times": {"this_property": ["r²SCAN+U single point with density of states (11 atoms, 144 k-points, 1,568-point k-mesh for the density of states, spin-polarised): 4.4 min on 16 vCPUs (Intel Xeon)."]}}